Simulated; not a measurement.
{"material": "amorphous Ti₀.₆Zr₀.₄O₂ on InGaAs₂", "family": "amorphous insulators on silicon, germanium and other cubic channels", "design": {"channel": "InGaAs2", "host": "Ti", "guest": "Zr", "share": 0.4, "nitrogen": 0}, "what": "one periodic stack of amorphous Ti₀.₆Zr₀.₄O₂ and InGaAs₂(001), with two interfaces", "formula": "Ga24In24Ti28Zr19As40O106", "method": "A stack is periodic, with two abrupt interfaces on InGaAs₂(001), and has no native oxide, interlayer, hydrogen or fixed charge. Both of the channel's faces end in Ga and In. The insulator has just enough extra anions to take the electrons of the faces' cut bonds. The channel is an unstrained, ordered cell of eight atoms, and not a random alloy. The insulator was melted and quenched between the faces by the learned potential PET-MAD, with every mass set to 25 u, under restraints that keep the channel whole, its back bonds free of anions, the anions apart and the film unpolarised. Then r²SCAN relaxed it for up to about eight steps at one k-point, with the channel's inner planes held, and lined up the two sides by the potentials at their atoms. The insulator's edges are medians over 6 cells of the glass alone, which PET-MAD quenched and r²SCAN relaxed. They are from PBE0 with 1/ε∞ of exact exchange, in one snapshot of PET-MAD's zero-point and 300 K vibrations. The channel's edges are HSE06's at r²SCAN's lattice, with the valence edge raised as spin–orbit coupling raises r²SCAN's. The code is our DFT code, but for the channel's lattice and spin–orbit shift and the glass's ε∞, which are VASP's.", "check_against_measurements": {"summary": "This method failed its check, against internal photoemission from one group on 12 channels and photoemission from seven groups on silicon. Between channels, a change in the insulator's conduction edge over the channel's valence edge was 0.68 eV off (root mean square), where 0.5 was allowed and predicting no change gives 0.70. A change of insulator was 0.69 eV off for electrons, against 0.64, and 0.87 for holes, against 0.92. Without silica, both were about twice as far off as predicting no change. Against internal photoemission, the conduction edges of insulators other than silica lay 0.5 eV too low on silicon, on average, and 0.5 eV too high on germanium. Barriers for holes were 0.7 eV too high on average, and Al₂O₃'s and HfO₂'s on silicon 0.9 to 2.3 eV too high. Nine of the alloy channels weren't compared, SiGe among them. The channel's gap, which the barrier for electrons subtracts, is unchecked, as are the density, the permittivity and the bonds.", "properties": {}}, "caveats": ["The potential feels no long-range field, and it sets where the ions near the interface end up, and so the interface's dipole. Melting eight pairs again in r²SCAN moved their mean barriers by up to 0.7 eV, and the standard errors leave that out.", "A stack has a gap if r²SCAN gives it over 0.3 eV at its one k-point. The others are averaged in, and the mean is unsound if they are the majority.", "By our own rule, a cell is partly crystallised if its cations' strongest Bragg peak is over half a perfect crystal's. Glassy ones have 0.15 to 0.4 of it, and some lie between.", "The hybrid's gaps of these glasses can miss those of real films by about 2 eV either way. Silica's is 9.9 eV against a measured 8.9 (Afanas'ev and Stesmans, 2000)."], "this_stack": {"electron_barrier_ev": 1.491, "hole_barrier_ev": 2.956, "r2scan_gap_at_one_k_point_ev": 1.317}, "mean_of_all_stacks": {"electron_barrier_ev": 1.764, "hole_barrier_ev": 2.683, "percent_with_a_gap": 100.0}, "partly_crystallised": false, "strongest_bragg_peak_of_the_cations": 0.236, "mean_atom_of_the_channel_faces": {"bonds_to_insulator_anions": 2.438, "bonds_to_insulator_cations": 0.188, "bonds_along_the_face": 0.0, "share_with_under_four_bonds": 0.0}, "largest_force_left_ev_angstrom": 0.252, "quench_ps": 13.8, "structure_from_learned_potential": {"lattice_angstrom": [[11.782, 0.0, 0.0], [0.0, 11.782, 0.0], [0.0, 0.0, 31.689]], "sites_fractional": [["Ga", 0.9905, 0.981, 0.4564], ["In", 0.2728, 0.2724, 0.471], ["Ga", 0.0316, 0.546, 0.4672], ["In", 0.2405, 0.7685, 0.485], ["Ga", 0.4587, 0.9972, 0.4611], ["In", 0.7767, 0.2435, 0.4684], ["Ga", 0.5358, 0.5265, 0.4657], ["In", 0.7444, 0.774, 0.4571], ["As", 0.1162, 0.3831, 0.424], ["As", 0.3754, 0.14, 0.4153], ["As", 0.1265, 0.8636, 0.4197], ["As", 0.3841, 0.6358, 0.426], ["As", 0.6286, 0.3732, 0.4231], ["As", 0.8947, 0.1275, 0.4146], ["As", 0.5961, 0.8871, 0.4173], ["As", 0.892, 0.6397, 0.4181], ["Ga", 0.008, 0.2625, 0.372], ["In", 0.2494, 0.0004, 0.372], ["Ga", 0.0053, 0.7534, 0.3706], ["In", 0.2558, 0.5055, 0.3757], ["Ga", 0.5063, 0.2551, 0.3726], ["In", 0.748, 0.0024, 0.3718], ["Ga", 0.4926, 0.7454, 0.3728], ["In", 0.756, 0.5025, 0.374], ["As", 0.1151, 0.125, 0.3253], ["As", 0.385, 0.375, 0.3253], ["As", 0.1151, 0.625, 0.3253], ["As", 0.385, 0.875, 0.3253], ["As", 0.6151, 0.125, 0.3253], ["As", 0.885, 0.375, 0.3253], ["As", 0.6151, 0.625, 0.3253], ["As", 0.885, 0.875, 0.3253], ["Ga", 0.0, 0.0, 0.2788], ["In", 0.25, 0.25, 0.2788], ["Ga", 0.0, 0.5, 0.2788], ["In", 0.25, 0.75, 0.2788], ["Ga", 0.5, 0.0, 0.2788], ["In", 0.75, 0.25, 0.2788], ["Ga", 0.5, 0.5, 0.2788], ["In", 0.75, 0.75, 0.2788], ["As", 0.1151, 0.375, 0.2324], ["As", 0.385, 0.125, 0.2324], ["As", 0.1151, 0.875, 0.2324], ["As", 0.385, 0.625, 0.2324], ["As", 0.6151, 0.375, 0.2324], ["As", 0.885, 0.125, 0.2324], ["As", 0.6151, 0.875, 0.2324], ["As", 0.885, 0.625, 0.2324], ["Ga", 0.0, 0.25, 0.1859], ["In", 0.25, 0.0, 0.1859], ["Ga", 0.0, 0.75, 0.1859], ["In", 0.25, 0.5, 0.1859], ["Ga", 0.5, 0.25, 0.1859], ["In", 0.75, 0.0, 0.1859], ["Ga", 0.5, 0.75, 0.1859], ["In", 0.75, 0.5, 0.1859], ["As", 0.1151, 0.125, 0.1394], ["As", 0.385, 0.375, 0.1394], ["As", 0.1151, 0.625, 0.1394], ["As", 0.385, 0.875, 0.1394], ["As", 0.6151, 0.125, 0.1394], ["As", 0.885, 0.375, 0.1394], ["As", 0.6151, 0.625, 0.1394], ["As", 0.885, 0.875, 0.1394], ["Ga", 0.9972, 0.9967, 0.0915], ["In", 0.262, 0.242, 0.0931], ["Ga", 0.0019, 0.4953, 0.0939], ["In", 0.254, 0.7459, 0.0912], ["Ga", 0.5029, 0.9988, 0.0934], ["In", 0.752, 0.2501, 0.0894], ["Ga", 0.4982, 0.5008, 0.0927], ["In", 0.755, 0.7469, 0.0903], ["As", 0.1293, 0.3763, 0.051], ["As", 0.3984, 0.1238, 0.0434], ["As", 0.1033, 0.8583, 0.0453], ["As", 0.3924, 0.6242, 0.043], ["As", 0.6063, 0.376, 0.0455], ["As", 0.8901, 0.1219, 0.0406], ["As", 0.6236, 0.8869, 0.0466], ["As", 0.8841, 0.6045, 0.0442], ["Ga", 0.0405, 0.2369, 0.005], ["In", 0.2386, 0.0023, 0.0118], ["Ga", 0.0078, 0.7104, 0.9961], ["In", 0.2529, 0.4939, 0.9981], ["Ga", 0.5015, 0.2602, 0.9908], ["In", 0.7263, 0.0297, 0.9919], ["Ga", 0.53, 0.7435, 0.0017], ["In", 0.7238, 0.5056, 0.9954], ["O", 0.7343, 0.8541, 0.6128], ["O", 0.0051, 0.5052, 0.8998], ["O", 0.3167, 0.2806, 0.7181], ["O", 0.9316, 0.5383, 0.5157], ["Ti", 0.3287, 0.5271, 0.5344], ["Ti", 0.163, 0.0856, 0.9222], ["Ti", 0.4758, 0.3177, 0.7177], ["Zr", 0.7959, 0.3602, 0.7389], ["O", 0.7966, 0.0122, 0.7692], ["O", 0.3509, 0.3399, 0.8676], ["O", 0.1385, 0.7782, 0.7077], ["O", 0.7779, 0.093, 0.9215], ["O", 0.8425, 0.6351, 0.5896], ["O", 0.6727, 0.1554, 0.8545], ["O", 0.2123, 0.8554, 0.5463], ["Ti", 0.4453, 0.9963, 0.8381], ["O", 0.0631, 0.3654, 0.8398], ["Zr", 0.311, 0.1265, 0.756], ["O", 0.0195, 0.9983, 0.5151], ["O", 0.5087, 0.4059, 0.7813], ["O", 0.9557, 0.9286, 0.5981], ["Ti", 0.0461, 0.7428, 0.753], ["O", 0.2683, 0.0664, 0.8766], ["O", 0.0894, 0.2759, 0.6607], ["Zr", 0.6903, 0.2783, 0.6462], ["O", 0.5966, 0.6694, 0.5847], ["O", 0.7959, 0.9226, 0.6909], ["O", 0.1558, 0.0447, 0.5819], ["Zr", 0.3538, 0.8547, 0.9141], ["O", 0.997, 0.777, 0.5455], ["O", 0.1765, 0.1794, 0.5145], ["O", 0.6357, 0.4651, 0.6339], ["O", 0.7341, 0.5204, 0.7377], ["O", 0.4827, 0.1956, 0.755], ["Zr", 0.1897, 0.3901, 0.7063], ["O", 0.252, 0.962, 0.9468], ["O", 0.4835, 0.4919, 0.5206], ["Ti", 0.8078, 0.187, 0.5607], ["O", 0.7171, 0.1288, 0.6127], ["O", 0.0015, 0.4564, 0.6025], ["O", 0.2933, 0.1389, 0.644], ["O", 0.4969, 0.5149, 0.9148], ["O", 0.0712, 0.3377, 0.7449], ["O", 0.5097, 0.2762, 0.9279], ["Ti", 0.3875, 0.2379, 0.6235], ["Zr", 0.7609, 0.7498, 0.9321], ["Zr", 0.4319, 0.7294, 0.5841], ["O", 0.7035, 0.253, 0.7819], ["O", 0.8949, 0.4098, 0.7927], ["Ti", 0.4014, 0.3957, 0.9196], ["O", 0.5045, 0.2438, 0.6635], ["Zr", 0.8314, 0.8317, 0.8161], ["O", 0.9862, 0.8483, 0.7864], ["Ti", 0.9578, 0.3292, 0.6271], ["O", 0.8129, 0.0227, 0.5566], ["O", 0.7324, 0.8223, 0.8721], ["O", 0.4471, 0.7915, 0.9567], ["Zr", 0.8214, 0.9954, 0.6281], ["O", 0.1415, 0.1331, 0.9796], ["O", 0.6868, 0.9058, 0.9452], ["O", 0.498, 0.6883, 0.7596], ["Ti", 0.7822, 0.7787, 0.7138], ["Ti", 0.2835, 0.5232, 0.6277], ["Ti", 0.9031, 0.1098, 0.8847], ["O", 0.9537, 0.0636, 0.6718], ["Ti", 0.5168, 0.1978, 0.5341], ["O", 0.1459, 0.5808, 0.8501], ["O", 0.389, 0.1565, 0.5715], ["O", 0.938, 0.1697, 0.8289], ["O", 0.3298, 0.6968, 0.6355], ["O", 0.6914, 0.4617, 0.5473], ["Ti", 0.8809, 0.8888, 0.5354], ["O", 0.4179, 0.5346, 0.5915], ["O", 0.6403, 0.3508, 0.7066], ["Zr", 0.3765, 0.7886, 0.7878], ["Ti", 0.0211, 0.3486, 0.9055], ["O", 0.6819, 0.209, 0.5242], ["O", 0.1894, 0.5434, 0.6724], ["O", 0.7101, 0.4108, 0.9397], ["O", 0.0901, 0.7194, 0.6132], ["O", 0.2049, 0.5393, 0.5782], ["O", 0.8853, 0.269, 0.8976], ["Zr", 0.6857, 0.2569, 0.9162], ["O", 0.4582, 0.475, 0.7026], ["O", 0.9123, 0.765, 0.9555], ["O", 0.5837, 0.9666, 0.8232], ["O", 0.1744, 0.9026, 0.6391], ["O", 0.3595, 0.6866, 0.5294], ["O", 0.0228, 0.038, 0.9073], ["O", 0.4214, 0.156, 0.8303], ["O", 0.1331, 0.6216, 0.5039], ["Zr", 0.0368, 0.605, 0.566], ["Zr", 0.775, 0.5962, 0.5291], ["O", 0.6401, 0.1793, 0.976], ["Zr", 0.9765, 0.5388, 0.8333], ["O", 0.8506, 0.3474, 0.6755], ["O", 0.1169, 0.621, 0.9707], ["O", 0.6644, 0.6128, 0.479], ["Ti", 0.0978, 0.8747, 0.5846], ["O", 0.0195, 0.3345, 0.9608], ["O", 0.1931, 0.0779, 0.7147], ["O", 0.6326, 0.3649, 0.8631], ["O", 0.4937, 0.048, 0.5154], ["O", 0.3687, 0.966, 0.7784], ["Zr", 0.6152, 0.5284, 0.6934], ["O", 0.8904, 0.6803, 0.835], ["O", 0.3053, 0.3715, 0.6357], ["O", 0.4485, 0.2689, 0.4951], ["O", 0.3835, 0.8424, 0.8473], ["O", 0.9783, 0.1881, 0.5936], ["Ti", 0.7238, 0.7069, 0.6153], ["O", 0.2464, 0.4799, 0.7588], ["O", 0.3346, 0.9283, 0.4871], ["O", 0.3672, 0.6146, 0.8175], ["O", 0.1521, 0.2355, 0.8983], ["O", 0.5357, 0.3093, 0.5845], ["O", 0.8272, 0.0018, 0.8486], ["Ti", 0.2682, 0.2127, 0.8535], ["O", 0.7697, 0.7741, 0.5261], ["Ti", 0.1873, 0.7567, 0.6565], ["O", 0.8634, 0.9049, 0.4757], ["O", 0.6588, 0.6709, 0.9789], ["O", 0.2202, 0.7376, 0.7779], ["O", 0.268, 0.4257, 0.503], ["Ti", 0.0584, 0.1303, 0.5431], ["O", 0.5985, 0.5815, 0.8362], ["Zr", 0.6662, 0.9789, 0.8849], ["O", 0.7492, 0.6012, 0.9026], ["O", 0.2573, 0.489, 0.9284], ["Ti", 0.7964, 0.1306, 0.804], ["Ti", 0.5013, 0.5621, 0.7948], ["Ti", 0.1602, 0.5999, 0.9125], ["O", 0.8062, 0.3149, 0.5979], ["O", 0.7367, 0.7871, 0.7672], ["O", 0.9207, 0.7222, 0.7174], ["Ti", 0.6345, 0.5102, 0.8878], ["O", 0.4894, 0.9817, 0.8957], ["O", 0.0537, 0.5978, 0.7781], ["Zr", 0.1298, 0.0996, 0.6568], ["Zr", 0.3277, 0.9967, 0.5484], ["Ti", 0.5647, 0.4601, 0.5777], ["O", 0.3725, 0.3591, 0.9779], ["O", 0.8942, 0.2007, 0.7539], ["Ti", 0.0075, 0.2939, 0.7942], ["O", 0.4239, 0.8945, 0.5821], ["O", 0.9106, 0.2152, 0.5174], ["O", 0.7412, 0.1516, 0.6917], ["O", 0.2366, 0.7304, 0.9072], ["Zr", 0.5571, 0.2651, 0.8155], ["Ti", 0.2166, 0.5849, 0.7969], ["O", 0.692, 0.6881, 0.6739], ["O", 0.209, 0.196, 0.8002], ["Ti", 0.8488, 0.0777, 0.7168]]}, "structure_after_r2scan": {"lattice_angstrom": [[11.782, 0.0, 0.0], [0.0, 11.782, 0.0], [0.0, 0.0, 31.689]], "sites_fractional": [["Ga", 0.9917, 0.979, 0.4573], ["In", 0.2643, 0.2741, 0.4696], ["Ga", 0.0277, 0.5451, 0.4661], ["In", 0.2438, 0.7588, 0.4845], ["Ga", 0.4561, 0.9927, 0.4606], ["In", 0.7774, 0.2439, 0.4698], ["Ga", 0.5373, 0.5213, 0.4659], ["In", 0.7449, 0.7701, 0.458], ["As", 0.1107, 0.3828, 0.4229], ["As", 0.3723, 0.1381, 0.4159], ["As", 0.1257, 0.8601, 0.4202], ["As", 0.3871, 0.6344, 0.4263], ["As", 0.6276, 0.3684, 0.4234], ["As", 0.8958, 0.1275, 0.4163], ["As", 0.5969, 0.8845, 0.4179], ["As", 0.8907, 0.6394, 0.4174], ["Ga", 0.0065, 0.2603, 0.3715], ["In", 0.2472, 0.9976, 0.3723], ["Ga", 0.0052, 0.7539, 0.3702], ["In", 0.2553, 0.5053, 0.3762], ["Ga", 0.5033, 0.2514, 0.3724], ["In", 0.7482, 0.0019, 0.3727], ["Ga", 0.4932, 0.7456, 0.3727], ["In", 0.7543, 0.501, 0.3741], ["As", 0.1151, 0.125, 0.3253], ["As", 0.385, 0.375, 0.3253], ["As", 0.1151, 0.625, 0.3253], ["As", 0.385, 0.875, 0.3253], ["As", 0.6151, 0.125, 0.3253], ["As", 0.885, 0.375, 0.3253], ["As", 0.6151, 0.625, 0.3253], ["As", 0.885, 0.875, 0.3253], ["Ga", 0.0, 0.0, 0.2788], ["In", 0.25, 0.25, 0.2788], ["Ga", 0.0, 0.5, 0.2788], ["In", 0.25, 0.75, 0.2788], ["Ga", 0.5, 0.0, 0.2788], ["In", 0.75, 0.25, 0.2788], ["Ga", 0.5, 0.5, 0.2788], ["In", 0.75, 0.75, 0.2788], ["As", 0.1151, 0.375, 0.2324], ["As", 0.385, 0.125, 0.2324], ["As", 0.1151, 0.875, 0.2324], ["As", 0.385, 0.625, 0.2324], ["As", 0.6151, 0.375, 0.2324], ["As", 0.885, 0.125, 0.2324], ["As", 0.6151, 0.875, 0.2324], ["As", 0.885, 0.625, 0.2324], ["Ga", 0.0, 0.25, 0.1859], ["In", 0.25, 0.0, 0.1859], ["Ga", 0.0, 0.75, 0.1859], ["In", 0.25, 0.5, 0.1859], ["Ga", 0.5, 0.25, 0.1859], ["In", 0.75, 0.0, 0.1859], ["Ga", 0.5, 0.75, 0.1859], ["In", 0.75, 0.5, 0.1859], ["As", 0.1151, 0.125, 0.1394], ["As", 0.385, 0.375, 0.1394], ["As", 0.1151, 0.625, 0.1394], ["As", 0.385, 0.875, 0.1394], ["As", 0.6151, 0.125, 0.1394], ["As", 0.885, 0.375, 0.1394], ["As", 0.6151, 0.625, 0.1394], ["As", 0.885, 0.875, 0.1394], ["Ga", 0.9954, 0.9961, 0.0908], ["In", 0.2609, 0.2427, 0.0935], ["Ga", 1.0, 0.4974, 0.0939], ["In", 0.2493, 0.7491, 0.0909], ["Ga", 0.5029, 0.998, 0.093], ["In", 0.7519, 0.2481, 0.0897], ["Ga", 0.4976, 0.5003, 0.0929], ["In", 0.7544, 0.7474, 0.091], ["As", 0.1253, 0.3758, 0.052], ["As", 0.3944, 0.1213, 0.0437], ["As", 0.0937, 0.8536, 0.0436], ["As", 0.3878, 0.623, 0.0442], ["As", 0.6021, 0.3709, 0.0468], ["As", 0.8819, 0.116, 0.0405], ["As", 0.6214, 0.8819, 0.046], ["As", 0.8763, 0.6027, 0.0445], ["Ga", 0.0316, 0.235, 0.0082], ["In", 0.232, 0.0003, 0.0134], ["Ga", 0.9878, 0.7065, 0.9926], ["In", 0.2497, 0.4913, 0.9998], ["Ga", 0.4948, 0.2564, 0.9915], ["In", 0.7166, 0.0208, 0.9894], ["Ga", 0.5265, 0.7369, 0.0024], ["In", 0.7192, 0.4997, 0.9964], ["O", 0.7477, 0.84, 0.614], ["O", 0.9866, 0.4901, 0.8977], ["O", 0.3264, 0.2819, 0.7233], ["O", 0.9308, 0.5285, 0.515], ["Ti", 0.3386, 0.5179, 0.5337], ["Ti", 0.1518, 0.0824, 0.9253], ["Ti", 0.4873, 0.3018, 0.7272], ["Zr", 0.8124, 0.3437, 0.7426], ["O", 0.8048, 0.9977, 0.7712], ["O", 0.3241, 0.3358, 0.8715], ["O", 0.1487, 0.7653, 0.7092], ["O", 0.7655, 0.0797, 0.9241], ["O", 0.8499, 0.6239, 0.5891], ["O", 0.6878, 0.1482, 0.8564], ["O", 0.2177, 0.843, 0.5469], ["Ti", 0.4159, 0.0099, 0.8416], ["O", 0.089, 0.3371, 0.8425], ["Zr", 0.2985, 0.1215, 0.7564], ["O", 0.0208, 0.9951, 0.5159], ["O", 0.4976, 0.3665, 0.7835], ["O", 0.9636, 0.9303, 0.5981], ["Ti", 0.0455, 0.7334, 0.7527], ["O", 0.2468, 0.0783, 0.8764], ["O", 0.0979, 0.282, 0.6651], ["Zr", 0.6981, 0.2649, 0.6507], ["O", 0.6059, 0.6542, 0.5854], ["O", 0.8039, 0.9149, 0.6916], ["O", 0.1673, 0.0347, 0.5803], ["Zr", 0.3471, 0.8502, 0.9164], ["O", 0.9991, 0.7724, 0.5471], ["O", 0.1664, 0.1918, 0.5158], ["O", 0.6404, 0.4483, 0.6366], ["O", 0.7664, 0.5063, 0.7378], ["O", 0.4915, 0.1676, 0.753], ["Zr", 0.1965, 0.3898, 0.7088], ["O", 0.247, 0.9625, 0.9476], ["O", 0.4936, 0.4852, 0.5218], ["Ti", 0.7901, 0.1721, 0.5609], ["O", 0.7152, 0.115, 0.6159], ["O", 0.0039, 0.4501, 0.6027], ["O", 0.2967, 0.1399, 0.6467], ["O", 0.4796, 0.5101, 0.9075], ["O", 0.0735, 0.3504, 0.7478], ["O", 0.4998, 0.2732, 0.9287], ["Ti", 0.3992, 0.2327, 0.6268], ["Zr", 0.7378, 0.7366, 0.927], ["Zr", 0.4399, 0.7168, 0.5851], ["O", 0.7132, 0.2349, 0.7829], ["O", 0.9037, 0.3899, 0.7994], ["Ti", 0.3912, 0.3897, 0.9205], ["O", 0.5157, 0.2373, 0.6652], ["Zr", 0.8254, 0.8248, 0.8151], ["O", 0.98, 0.8381, 0.7848], ["Ti", 0.9636, 0.3247, 0.629], ["O", 0.8095, 0.0127, 0.5584], ["O", 0.7046, 0.8182, 0.866], ["O", 0.4407, 0.7866, 0.9585], ["Zr", 0.8275, 0.9861, 0.6296], ["O", 0.1332, 0.1314, 0.9828], ["O", 0.6708, 0.8934, 0.9418], ["O", 0.4659, 0.6917, 0.7587], ["Ti", 0.7903, 0.7696, 0.7129], ["Ti", 0.2843, 0.515, 0.6264], ["Ti", 0.8927, 0.0976, 0.8884], ["O", 0.9601, 0.056, 0.6724], ["Ti", 0.5074, 0.1915, 0.5352], ["O", 0.1331, 0.5707, 0.8519], ["O", 0.3945, 0.1421, 0.5752], ["O", 0.9411, 0.1592, 0.8336], ["O", 0.3321, 0.6851, 0.6346], ["O", 0.6989, 0.4485, 0.5494], ["Ti", 0.8853, 0.8814, 0.5356], ["O", 0.4227, 0.5252, 0.5924], ["O", 0.6515, 0.3382, 0.7113], ["Zr", 0.3589, 0.7898, 0.7913], ["Ti", 0.0046, 0.3398, 0.9111], ["O", 0.6735, 0.2006, 0.5232], ["O", 0.1938, 0.5359, 0.6726], ["O", 0.7103, 0.4009, 0.9432], ["O", 0.0945, 0.707, 0.6129], ["O", 0.2084, 0.5224, 0.5758], ["O", 0.8738, 0.2566, 0.9015], ["Zr", 0.6806, 0.256, 0.9183], ["O", 0.4869, 0.4888, 0.7196], ["O", 0.8894, 0.749, 0.9506], ["O", 0.5578, 0.0061, 0.8239], ["O", 0.1817, 0.8908, 0.6385], ["O", 0.3644, 0.6758, 0.5305], ["O", 0.0117, 0.0282, 0.9124], ["O", 0.392, 0.1642, 0.8262], ["O", 0.1262, 0.6207, 0.5034], ["Zr", 0.0399, 0.5965, 0.5648], ["Zr", 0.7752, 0.5859, 0.529], ["O", 0.6313, 0.1742, 0.9763], ["Zr", 0.964, 0.5306, 0.8335], ["O", 0.8582, 0.3372, 0.6774], ["O", 0.0989, 0.6174, 0.9691], ["O", 0.6665, 0.6063, 0.4797], ["Ti", 0.1038, 0.8667, 0.585], ["O", 0.9975, 0.3375, 0.9662], ["O", 0.1857, 0.0823, 0.7139], ["O", 0.6167, 0.3477, 0.8623], ["O", 0.4908, 0.0425, 0.5152], ["O", 0.3464, 0.9662, 0.782], ["Zr", 0.64, 0.5137, 0.6971], ["O", 0.8827, 0.6743, 0.836], ["O", 0.3195, 0.3687, 0.6397], ["O", 0.4319, 0.2644, 0.4987], ["O", 0.3733, 0.8461, 0.8505], ["O", 0.0141, 0.1855, 0.6007], ["Ti", 0.7335, 0.6935, 0.616], ["O", 0.268, 0.4867, 0.7605], ["O", 0.3376, 0.9177, 0.4878], ["O", 0.3528, 0.6151, 0.8195], ["O", 0.1342, 0.235, 0.9074], ["O", 0.5324, 0.3028, 0.5844], ["O", 0.8253, 0.9879, 0.8508], ["Ti", 0.2272, 0.2286, 0.8545], ["O", 0.775, 0.7654, 0.5265], ["Ti", 0.1907, 0.7465, 0.6566], ["O", 0.8662, 0.8991, 0.4765], ["O", 0.6495, 0.661, 0.977], ["O", 0.2011, 0.7368, 0.784], ["O", 0.2799, 0.4408, 0.4935], ["Ti", 0.0612, 0.1268, 0.5456], ["O", 0.5698, 0.5554, 0.8204], ["Zr", 0.6514, 0.9757, 0.8835], ["O", 0.7138, 0.5919, 0.8937], ["O", 0.2475, 0.4854, 0.9313], ["Ti", 0.8069, 0.119, 0.8063], ["Ti", 0.4569, 0.5461, 0.7814], ["Ti", 0.1523, 0.5961, 0.9137], ["O", 0.8159, 0.293, 0.6009], ["O", 0.7366, 0.7738, 0.7653], ["O", 0.9278, 0.7116, 0.713], ["Ti", 0.6044, 0.5039, 0.8734], ["O", 0.4743, 0.9849, 0.8974], ["O", 0.0473, 0.5881, 0.7779], ["Zr", 0.1293, 0.1095, 0.653], ["Zr", 0.335, 0.9833, 0.5498], ["Ti", 0.5715, 0.4512, 0.58], ["O", 0.3704, 0.3622, 0.98], ["O", 0.9124, 0.1847, 0.7565], ["Ti", 0.0297, 0.2722, 0.7952], ["O", 0.4323, 0.8809, 0.5828], ["O", 0.9061, 0.2042, 0.5243], ["O", 0.7533, 0.1423, 0.6959], ["O", 0.231, 0.7242, 0.9089], ["Zr", 0.5585, 0.2291, 0.8158], ["Ti", 0.2063, 0.5822, 0.7997], ["O", 0.7033, 0.6743, 0.6745], ["O", 0.1805, 0.1875, 0.797], ["Ti", 0.8609, 0.064, 0.7191]]}, "definitions": "The barrier for holes is the channel's valence edge less the insulator's, and that for electrons is the insulator's conduction edge less the channel's. By our own rule, the glass's valence edge passes over one filled level for every 20 anions, which in oxides usually puts it 0.2 to 0.7 eV under the highest, and with nitrogen can put it further. Its conduction edge passes over up to as many empty levels that are spread over fewer than ten atoms.", "run_times": ["r²SCAN and HSE06 on the channel's crystal in our DFT code (8 atoms): 279 s on 16 vCPUs (AMD EPYC).", "melt, quench and vibrations of the glass with PET-MAD, 6 runs (105 atoms): 2,243 to 2,755 s each on 4 vCPUs (AMD EPYC).", "r²SCAN relaxation of the glass in our DFT code, 6 runs (105 atoms): 144 to 437 s each on 16 vCPUs (AMD EPYC, Intel Xeon).", "levels of the glass in our DFT code, once with HSE06 and twice with dielectric-dependent PBE0, 6 runs (105 atoms): 324 to 544 s each on 16 vCPUs (AMD EPYC, Intel Xeon).", "melt and quench of the insulator on the channel with PET-MAD, 10 runs (241 atoms): 635 to 1,289 s each on 16 vCPUs (AMD EPYC, Intel Xeon).", "r²SCAN relaxation of the stack in our DFT code, 10 runs (241 atoms): 327 to 1,327 s each on 16 vCPUs (AMD EPYC, Intel Xeon)."]}